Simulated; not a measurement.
{"formula": "Dy6CoTe2", "space_group": "P-62m", "property": "magnetic moments under pressure", "method": {"name": "r²SCAN+rVV10, from cells of slightly less and more volume with the shape and atoms relaxed, at 0 K", "program": "our DFT code", "known_error": "In our tests of r²SCAN on three strongly magnetic metals, the net moment's fall with pressure was within 12% of the measured one in two of them, but three times too small in YFe₂, and in 29 crystals whose d ln m/d ln V was 1 or more, another meta-GGA found no magnetic order in half, and typically differed by a factor of two in the rest; none of those tests used our PAW files with 4f in the core."}, "notes": ["Those differ slightly, which adds to the error of any difference between the runs, and can by itself fail a check.", "The values leave out spin–orbit coupling.", "The remaining notes are on the crystal's structure and ground state.", "Dy is calculated as trivalent, with its 4f electrons held in the core, so their moment and levels are left out. Its PAW file is pslibrary's, regenerated with an added f projector that was set by agreement with VASP.", "The ground state's values with spin–orbit coupling are our DFT code's without it, plus the changes that VASP finds in r²SCAN, since our DFT code can't add it with our PAW files that hold 4f electrons in the core.", "r²SCAN+rVV10 can give a metal moments that are too large, or that the real one lacks, and can choose the wrong order."], "caution": "Some of these results are doubtful; see the notes after them.", "structure": {"cell": {"a": 8.263, "c": 3.924}, "sites": [["Dy", "3f", 0.4004, 0, 0], ["Dy", "3g", 0.7653, 0, 0.5], ["Co", "1a", 0, 0, 0], ["Te", "2d", "1/3", "2/3", 0.5]], "relaxed_in": "r²SCAN+rVV10", "starting_structure": "a calculated one from the Materials Project"}, "values": {"log_moment_slope_with_log_volume": null, "hydrostatic_bulk_modulus_GPa": 63.0}, "ground_state": {"method": "r²SCAN+rVV10", "program": "our DFT code", "energy_above_hull_meV_per_atom": 10, "magnetic_order_without_4f_moments": "ferromagnetic", "kind_of_order_is_decided_in_this_method": false}, "notes_on_the_results": {"notes": ["With 2% less and more volume (steps of 0.02 in ln V), and the shape and atoms relaxed, in the same magnetic order, the pressure changes by +1.32 and −1.21 GPa, which is a bulk modulus of 63.0 GPa. Each 1% of volume changes a by 0.30% and c by 0.40%.", "Its elastic constants didn't settle whether the structure is mechanically stable, and these results are for it with its symmetry kept.", "The remaining notes are on the crystal's structure and ground state.", "The magnetic order is undecided, since the lowest states are too close to rank with confidence.", "Spin–orbit coupling takes the ground state's largest spin moment from 0.99 to 0.66 μB, as VASP has it in r²SCAN.", "Its lanthanide's own metal may have a lower magnetic order or stacking than we have counted, which could raise the energy above the hull slightly."]}, "run_times": {"this_property": ["Our DFT code, r²SCAN+rVV10 relaxation in a fixed cell, 3 runs (9 atoms, 468 k-points, spin-polarised): from 72 s (1 step) to 2.8 min (3 steps) on 16 vCPUs (AMD EPYC), summing to 6.0 min.", "Our DFT code, r²SCAN+rVV10 relaxation in a fixed cell, 2 runs (9 atoms, 468 k-points, spin-polarised): 66 s (2 steps) and 76 s (3 steps) on 16 vCPUs (AMD EPYC).", "Together these used 2.2 vCPU-hours."]}}